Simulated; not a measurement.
{"material": "amorphous Y₀.₆Si₀.₄O₁.₇ on Ga₂AsP", "family": "amorphous insulators on silicon, germanium and other cubic channels", "design": {"channel": "Ga2AsP", "host": "Y", "guest": "Si", "share": 0.4, "nitrogen": 0}, "what": "one cell of amorphous Y₀.₆Si₀.₄O₁.₇", "formula": "Y24O68Si16", "method": "Quenched from the melt with the learned potential PET-MAD, which also gave the vibrations, and relaxed with its cell in r²SCAN (our DFT code). The gap with vibrations is from one snapshot, so its difference from the gap at rest is noisy. A gap is at Γ. It passes over one filled level for every 20 anions, and up to as many empty ones that are spread over fewer than ten atoms. The optical permittivity is from r²SCAN in VASP.", "check_against_measurements": {"summary": "This method failed its check, against internal photoemission from one group on 12 channels and photoemission from seven groups on silicon. Between channels, a change in the insulator's conduction edge over the channel's valence edge was 0.68 eV off (root mean square), where 0.5 was allowed and predicting no change gives 0.70. A change of insulator was 0.69 eV off for electrons, against 0.64, and 0.87 for holes, against 0.92. Without silica, both were about twice as far off as predicting no change. Against internal photoemission, the conduction edges of insulators other than silica lay 0.5 eV too low on silicon, on average, and 0.5 eV too high on germanium. Barriers for holes were 0.7 eV too high on average, and Al₂O₃'s and HfO₂'s on silicon 0.9 to 2.3 eV too high. Nine of the alloy channels weren't compared, SiGe among them. The channel's gap, which the barrier for electrons subtracts, is unchecked, as are the density, the permittivity and the bonds.", "properties": {}}, "caveats": ["By our own rule, a cell is partly crystallised if its cations' strongest Bragg peak is over half a perfect crystal's. Glassy ones have 0.15 to 0.4 of it, and some lie between.", "The hybrid's gaps of these glasses can miss those of real films by about 2 eV either way. Silica's is 9.9 eV against a measured 8.9 (Afanas'ev and Stesmans, 2000)."], "quench_ps": 13.8, "partly_crystallised": false, "density_g_cm3": 3.973, "optical_permittivity_zz": 3.095, "gap_ev": {"r2scan": 4.768, "hse06": 5.825, "dielectric_dependent_pbe0": 7.256, "dielectric_dependent_pbe0_with_vibrations": 6.802}, "cations": {"Si": {"anions_around": 4.0, "median_bond_angstrom": 1.627}, "Y": {"anions_around": 6.792, "median_bond_angstrom": 2.338}}, "largest_force_left_ev_angstrom": 0.053, "structure_from_learned_potential": {"lattice_angstrom": [[11.532, 0.0, 0.0], [0.0, 11.532, 0.0], [0.0, 0.0, 11.532]], "sites_fractional": [["O", 0.0202, 0.6723, 0.1981], ["O", 0.8369, 0.1207, 0.3216], ["Si", 0.8889, 0.9028, 0.5406], ["O", 0.6913, 0.1676, 0.1017], ["O", 0.989, 0.2334, 0.192], ["O", 0.1148, 0.6729, 0.8043], ["O", 0.5389, 0.1857, 0.7916], ["O", 0.88, 0.984, 0.9592], ["O", 0.5983, 0.7947, 0.282], ["Y", 0.3577, 0.3748, 0.2307], ["O", 0.7592, 0.9549, 0.5383], ["Y", 0.1493, 0.6223, 0.3456], ["O", 0.5306, 0.7418, 0.8098], ["Y", 0.6375, 0.3488, 0.6757], ["O", 0.8885, 0.7707, 0.0402], ["Y", 0.3504, 0.1938, 0.6956], ["O", 0.2467, 0.3391, 0.6073], ["Y", 0.6688, 0.4227, 0.3427], ["Y", 0.8747, 0.096, 0.1126], ["O", 0.5386, 0.0721, 0.5956], ["O", 0.8255, 0.7781, 0.2552], ["O", 0.2227, 0.0088, 0.0252], ["Y", 0.4931, 0.6003, 0.9216], ["Y", 0.4015, 0.4571, 0.5108], ["Y", 0.4258, 0.7454, 0.2755], ["Si", 0.6203, 0.0583, 0.158], ["O", 0.9953, 0.9149, 0.1927], ["O", 0.3121, 0.206, 0.2909], ["Y", 0.8309, 0.168, 0.5322], ["O", 0.2568, 0.4309, 0.3809], ["Y", 0.7191, 0.9147, 0.3465], ["Y", 0.9216, 0.569, 0.5311], ["Y", 0.2007, 0.4808, 0.7278], ["Si", 0.226, 0.56, 0.1036], ["Si", 0.8336, 0.8542, 0.9373], ["O", 0.5241, 0.5857, 0.4025], ["O", 0.8694, 0.8245, 0.8043], ["O", 0.632, 0.7421, 0.5528], ["O", 0.3126, 0.7249, 0.4373], ["Si", 0.9385, 0.7808, 0.1743], ["O", 0.3588, 0.9245, 0.2866], ["O", 0.2329, 0.8297, 0.6191], ["Y", 0.1864, 0.2505, 0.4407], ["Si", 0.2501, 0.7009, 0.5626], ["O", 0.488, 0.7421, 0.0608], ["O", 0.3794, 0.2617, 0.0462], ["O", 0.721, 0.9591, 0.1555], ["Si", 0.2223, 0.6951, 0.8908], ["Si", 0.0471, 0.9313, 0.3267], ["O", 0.4707, 0.3025, 0.5966], ["Si", 0.9185, 0.2371, 0.312], ["O", 0.1168, 0.6532, 0.5429], ["O", 0.7431, 0.1352, 0.7048], ["Si", 0.8399, 0.3341, 0.9238], ["O", 0.8929, 0.207, 0.9471], ["O", 0.3375, 0.0311, 0.8263], ["O", 0.3149, 0.5995, 0.8525], ["O", 0.3257, 0.4757, 0.0422], ["Y", 0.5051, 0.1799, 0.4426], ["Y", 0.2662, 0.9384, 0.4491], ["O", 0.7106, 0.3334, 0.8703], ["O", 0.2579, 0.3366, 0.8515], ["O", 0.6792, 0.2675, 0.4877], ["O", 0.5771, 0.5187, 0.6098], ["O", 0.6704, 0.5784, 0.9906], ["O", 0.1336, 0.4716, 0.156], ["Y", 0.5695, 0.2474, 0.9767], ["Si", 0.6176, 0.6121, 0.5078], ["O", 0.963, 0.2312, 0.6867], ["O", 0.8213, 0.4018, 0.6307], ["O", 0.2733, 0.8285, 0.8916], ["O", 0.6001, 0.3952, 0.1215], ["O", 0.9292, 0.4025, 0.84], ["Y", 0.9473, 0.4793, 0.2011], ["O", 0.58, 0.0711, 0.2928], ["Si", 0.2284, 0.9704, 0.8915], ["Si", 0.3497, 0.3645, 0.9516], ["O", 0.9954, 0.5207, 0.3755], ["Si", 0.7044, 0.4795, 0.0823], ["O", 0.9286, 0.925, 0.4068], ["Si", 0.9373, 0.3684, 0.7021], ["O", 0.5084, 0.04, 0.0702], ["O", 0.7417, 0.5617, 0.4585], ["O", 0.1246, 0.8221, 0.3628], ["O", 0.7501, 0.5501, 0.1959], ["Y", 0.6803, 0.8049, 0.7201], ["O", 0.1823, 0.6637, 0.0221], ["O", 0.6085, 0.9662, 0.7864], ["Y", 0.4879, 0.8887, 0.9197], ["O", 0.2994, 0.6108, 0.2123], ["O", 0.0298, 0.4595, 0.6521], ["O", 0.4923, 0.3539, 0.3566], ["O", 0.1042, 0.9746, 0.8226], ["Y", 0.9339, 0.0793, 0.8], ["O", 0.6956, 0.8339, 0.9492], ["O", 0.9657, 0.9842, 0.626], ["Si", 0.6084, 0.0863, 0.7152], ["O", 0.1274, 0.0424, 0.3515], ["O", 0.4735, 0.4012, 0.8932], ["Y", 0.0546, 0.8176, 0.7056], ["O", 0.8374, 0.3525, 0.3016], ["O", 0.9893, 0.2436, 0.4346], ["O", 0.9039, 0.7687, 0.5795], ["Y", 0.3293, 0.0665, 0.165], ["O", 0.8274, 0.4109, 0.0443], ["O", 0.305, 0.1152, 0.5236], ["Y", 0.6819, 0.7396, 0.1219], ["O", 0.3173, 0.5931, 0.6218]]}, "structure_after_r2scan": {"lattice_angstrom": [[11.746, -0.035, -0.099], [-0.035, 11.223, -0.098], [-0.099, -0.098, 11.64]], "sites_fractional": [["O", 0.019, 0.6691, 0.2033], ["O", 0.8367, 0.1175, 0.3164], ["Si", 0.8891, 0.9025, 0.539], ["O", 0.6924, 0.1734, 0.0948], ["O", 0.9823, 0.2477, 0.1994], ["O", 0.1168, 0.6731, 0.8036], ["O", 0.536, 0.1842, 0.7861], ["O", 0.8914, 0.9816, 0.9654], ["O", 0.6027, 0.8002, 0.2811], ["Y", 0.3498, 0.3762, 0.2317], ["O", 0.7657, 0.9635, 0.5292], ["Y", 0.1518, 0.6184, 0.3459], ["O", 0.528, 0.7362, 0.8163], ["Y", 0.637, 0.3448, 0.6737], ["O", 0.8989, 0.764, 0.0385], ["Y", 0.3516, 0.1934, 0.6913], ["O", 0.2471, 0.3388, 0.6041], ["Y", 0.6622, 0.4226, 0.3394], ["Y", 0.8722, 0.1035, 0.1103], ["O", 0.5373, 0.0652, 0.5921], ["O", 0.8269, 0.7837, 0.2471], ["O", 0.2255, 0.0133, 0.0229], ["Y", 0.4877, 0.5987, 0.9309], ["Y", 0.4044, 0.4608, 0.5105], ["Y", 0.433, 0.7468, 0.278], ["Si", 0.6217, 0.0631, 0.1502], ["O", 0.9996, 0.917, 0.1972], ["O", 0.3015, 0.2045, 0.2845], ["Y", 0.8282, 0.1743, 0.54], ["O", 0.2573, 0.4346, 0.3829], ["Y", 0.7282, 0.9252, 0.3393], ["Y", 0.9209, 0.5617, 0.5261], ["Y", 0.2011, 0.4804, 0.7238], ["Si", 0.2221, 0.5602, 0.1046], ["Si", 0.8465, 0.8483, 0.9368], ["O", 0.5279, 0.5895, 0.4069], ["O", 0.8798, 0.8261, 0.803], ["O", 0.6384, 0.745, 0.5635], ["O", 0.3154, 0.723, 0.4389], ["Si", 0.9414, 0.7804, 0.1738], ["O", 0.3626, 0.9268, 0.2874], ["O", 0.2371, 0.8359, 0.6179], ["Y", 0.1837, 0.248, 0.4374], ["Si", 0.255, 0.7026, 0.5632], ["O", 0.489, 0.7494, 0.0611], ["O", 0.3764, 0.2548, 0.0445], ["O", 0.7192, 0.9608, 0.147], ["Si", 0.2209, 0.6934, 0.893], ["Si", 0.0483, 0.9325, 0.3318], ["O", 0.4701, 0.3034, 0.5946], ["Si", 0.9139, 0.2395, 0.3186], ["O", 0.1232, 0.6524, 0.546], ["O", 0.7363, 0.1371, 0.7033], ["Si", 0.8315, 0.3365, 0.9227], ["O", 0.8888, 0.2088, 0.945], ["O", 0.3387, 0.0325, 0.8268], ["O", 0.312, 0.5951, 0.8572], ["O", 0.3165, 0.4706, 0.0435], ["Y", 0.503, 0.1762, 0.4414], ["Y", 0.2692, 0.9385, 0.4463], ["O", 0.7036, 0.3347, 0.87], ["O", 0.2548, 0.3303, 0.8482], ["O", 0.673, 0.2645, 0.4863], ["O", 0.5809, 0.5194, 0.6113], ["O", 0.6658, 0.579, 0.9932], ["O", 0.1326, 0.4718, 0.161], ["Y", 0.5643, 0.2466, 0.972], ["Si", 0.6222, 0.6137, 0.5121], ["O", 0.9646, 0.2284, 0.6971], ["O", 0.8224, 0.3871, 0.627], ["O", 0.2759, 0.8284, 0.8933], ["O", 0.5973, 0.3952, 0.1206], ["O", 0.9153, 0.4112, 0.8409], ["Y", 0.9457, 0.4731, 0.203], ["O", 0.5802, 0.0791, 0.2817], ["Si", 0.2305, 0.9728, 0.8904], ["Si", 0.3429, 0.3584, 0.9516], ["O", 0.0006, 0.5145, 0.3762], ["Si", 0.7014, 0.4803, 0.0849], ["O", 0.9327, 0.9217, 0.4081], ["Si", 0.9348, 0.3682, 0.7078], ["O", 0.5121, 0.0425, 0.0608], ["O", 0.7413, 0.5593, 0.4615], ["O", 0.1274, 0.8221, 0.3645], ["O", 0.7475, 0.552, 0.1988], ["Y", 0.6813, 0.793, 0.7371], ["O", 0.1787, 0.6636, 0.0218], ["O", 0.6067, 0.9621, 0.7858], ["Y", 0.48, 0.8924, 0.9131], ["O", 0.2996, 0.6132, 0.211], ["O", 0.0253, 0.4617, 0.6591], ["O", 0.4866, 0.3535, 0.3546], ["O", 0.1092, 0.974, 0.8198], ["Y", 0.9394, 0.072, 0.804], ["O", 0.7106, 0.8259, 0.9415], ["O", 0.9656, 0.9832, 0.628], ["Si", 0.6061, 0.0821, 0.7116], ["O", 0.1246, 0.0476, 0.3643], ["O", 0.4644, 0.3982, 0.8965], ["Y", 0.0595, 0.8135, 0.6961], ["O", 0.8312, 0.3549, 0.3115], ["O", 0.9853, 0.244, 0.4397], ["O", 0.9056, 0.7644, 0.5746], ["Y", 0.3378, 0.0676, 0.1592], ["O", 0.8214, 0.4108, 0.046], ["O", 0.3106, 0.1179, 0.5172], ["Y", 0.6823, 0.7466, 0.1188], ["O", 0.3212, 0.5956, 0.6258]]}, "run_times": ["r²SCAN and HSE06 on the channel's crystal in our DFT code (8 atoms): 49 s on 16 vCPUs (AMD EPYC).", "melt, quench and vibrations of the glass with PET-MAD, 6 runs (108 atoms): 786 to 2,354 s each on 4 vCPUs (AMD EPYC, Intel Xeon).", "r²SCAN relaxation of the glass in our DFT code, 6 runs (108 atoms): 112 to 362 s each on 16 vCPUs (AMD EPYC, Intel Xeon).", "levels of the glass in our DFT code, once with HSE06 and twice with dielectric-dependent PBE0, 6 runs (108 atoms): 221 to 355 s each on 16 vCPUs (AMD EPYC, Intel Xeon).", "melt and quench of the insulator on the channel with PET-MAD, 10 runs (227 atoms): 873 to 2,017 s each on 16 vCPUs (AMD EPYC).", "r²SCAN relaxation of the stack in our DFT code, 10 runs (227 atoms): 156 to 413 s each on 16 vCPUs (AMD EPYC, Intel Xeon)."]}